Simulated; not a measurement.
{"title": "Selective deposition: Ru(EtCp)₂ [bis(ethylcyclopentadienyl)ruthenium] on a layer of the inhibitor SiMe₃(NMe₂) [(dimethylamino)trimethylsilane] on bare Ta(110)", "layer": {"each_molecule_binds_by": "SiMe₃(NMe₂) → SiC₅H₁₄N* + ½ H₂", "molecules_in_the_full_cell": 2, "molecules_per_nm2": 1.6, "note": "The layer is taken as given here, whether or not it would form and last at a process's temperature."}, "notation": "A star marks what is bound to the surface, and an inhibitor's group is written as its formula in square brackets.", "series": [{"series": "Selective deposition: Ru(EtCp)₂ [bis(ethylcyclopentadienyl)ruthenium] on a layer of SiMe₃(NMe₂) [(dimethylamino)trimethylsilane] on each surface", "what_changes": "the surface"}, {"series": "Selective deposition: each precursor on a layer of SiMe₃(NMe₂) [(dimethylamino)trimethylsilane] on bare Ta(110)", "what_changes": "the precursor"}, {"series": "Selective deposition: Ru(EtCp)₂ [bis(ethylcyclopentadienyl)ruthenium] on a layer of each inhibitor on bare Ta(110)", "what_changes": "the inhibitor"}], "method": {"slab": "The slab was cut from the bulk crystal, with 4 atomic layers. The lowest 2 are held at the bulk's places. Learned potentials proposed the layer's packing. For this record DFT relaxed all but the 32 held atoms of the slab's 106 (Ta₆₄Si₂C₁₀H₂₈N₂), in a periodic cell of 11.41 by 11.41 Å at 109° (1.23 nm²) that is 30 Å high. Those atoms and that height are the full layer's.", "dft": "Plane-wave PAW DFT, with a cutoff of 510 eV (around which the plane waves fade out), a 3×3 mesh of k-points shifted from Γ by 0.5 and 0.5 of a step, Gaussian smearing of 0.2 eV and a dipole correction. Each gas is one molecule in a box, at the same cutoff. Structures were converged on r²SCAN+rVV10's own forces, to 0.05 eV/Å, or at worst 0.1, unless a doubt says otherwise, by our optimiser, in which a learned potential only chooses the next point. Each energy is then a single point with a search for lower electronic states, magnetic ones included. The values in optB88-vdW and rev-vdW-DF2 are such single points on r²SCAN+rVV10's structures, and not those methods' own minima or saddles.", "search": "The structures were proposed by the potential PET-MAD (PET-MAD-S 1.6, learned from r²SCAN without spin), with D3(BJ) added. For binding, the whole precursor was dropped on the layer from up to 32 starts, and the lowest were briefly annealed with the layer. A reaction's own start counts as bound too, unless the potential's way in to it has a hump that would hinder it. A lower start behind such a hump is noted, or listed as a reaction if it binds by over 1.8 eV. Each search's energies count from the lowest, in DFT, of a few forms of the layer alone, among them any lower one that it had itself made. These reactions were searched, unless a note says otherwise: the sort that is fastest on the clean face and up to two others, at the roomiest places that the layer leaves, and the likeliest of a few sorts of attack on the inhibitor. For each, the precursor was lowered into the layer from up to 32 starts, held with its bonds half made, and annealed. The lowest structures were climbed to saddles, or scanned along those bonds. Where the top was low, the precursor was also drawn back out by stages, to look for a higher point on its way in. DFT then converged the best path's top and its products, but didn't follow the path between them. A saddle has a negative curvature in DFT along the reacting bonds, and may have soft unstable motions besides. Where none was reached, the top is a structure that springs held, without the springs' energy, which can lie above or below the true saddle. Where the way in has a top too, the values are for the one whose free energy at 500 K is estimated to be higher, and each rate takes whichever is higher by its own method and temperature. A second learned potential also annealed some of the best structures, and its structure is used where DFT found that clearly lower. A lower pose or path, or another reaction altogether, may exist.", "states": "All of these are r²SCAN+rVV10's, unless a key names another method. An atom's number is its place in the cell, and a bonded neighbour is any atom within about 1.3 times the sum of the covalent radii, which at a saddle can be a mere contact. Energies count from the surface before the step, with any arriving gas far away. The dipole is the whole cell's, and is positive where its positive end is on top. The room above a site is the mean distance to the inhibitors' nearest heavy atom from points 1.5, 3 and 4.5 Å above it, each counted up to 6 Å. Positions are those of the precursor and the atoms that hold it, with the vacuum along +z.", "rates": "Rates are by transition-state theory, from each named method's energies on r²SCAN+rVV10's structures, with a value for each temperature. The spread is the range of the methods' logarithms. rev-vdW-DF2 and optB88-vdW are close kin, so their agreement shows little. Gases are ideal, with their translation, rigid rotation, symmetry number and spin. Estimated vibrations come from a rule of ours, which turns a gas's rigid motions into soft vibrations and is fitted to calculated ones, so their prefactors are only typical ones. On 919 calculated states, most of them outside that fit, it misses the free energy's thermal part by 12% on average (about 13-fold in a rate at 280 °C), and by far more with bulky ligands, so it's shifted to match a like calculated state where there is one. For a bulky precursor that is bonded or reacting on an insulator's layer, that shift instead comes from fits of ours to how tightly its structure is held, made on about 4,000 calculated states. With each face left out in turn, they miss those states' thermal part by 5% on average (about threefold in a rate at 250 °C). They're less sure in the most crowded states, and at a top that is no saddle. On a conductor's layer the same fits are used, and are less sure, since they were made on insulators. They're corrected there by half of their mean miss on the clean face, for that precursor or else for others. Every site is taken to cover 0.2 nm², to match the calculated one, to ignore its neighbours and to trap each molecule that strikes it while it's empty. Desorption follows from that by detailed balance. “At once” marks a constant over kT/h, about 10¹³ s⁻¹, where this theory fails and no spread is given. A reaction's rate is how fast an unreacted site is converted for good, if that were its only reaction. A product can fall back until its by-product leaves, or until a further step uses it up, which is assumed to take a second. Only the time that a site spends unreacted is counted, so a rate can exceed that step's. The rate includes the wait for a molecule, so it can't exceed the collisions, and methods that all reach that limit may still differ on the barrier. Tunnelling, other conformers and a weakly bound molecule's free gliding are left out, so the spread isn't the whole error. These are single steps on an ideal face, and not rates of growth."}, "known_errors": ["This method's transition states missed our check against measurements: r²SCAN+rVV10 put 18 of 19, mostly of small molecules on silicon and metals, lower against the gas than experiments do, and was off by 0.38 eV on average (76% of their mean size, or 3.7 decades in a rate at 250 °C), and rev-vdW-DF2 by 0.30 eV (59%). A second check judged r²SCAN+rVV10's mean errors by pass marks that we fixed beforehand. Its measurements are mostly of small molecules, and its desorptions mostly of weakly bound ones, near 200 K. The 55 free-energy barriers to desorption from metals were 22% off, mostly too high, which passes, but is no better than guessing one value for all (rev-vdW-DF2 was 30% off, mostly too low, and misses). Without Au and Ag r²SCAN+rVV10's error is 32%, which would miss. The 31 on bare oxides and graphite were 18% off, which passes (rev-vdW-DF2 was 29% off, and misses). The 20 prefactors of desorption were 1.5 decades off, mostly too high, which only just passes, but is no better than guessing one value for all. The 16 free-energy barriers to a first reaction on metals were 26% off, mostly too low, which misses (rev-vdW-DF2 was 26% off, mostly too low, and misses). The 14 free-energy barriers to a layer's decomposition on metals were 51% off, mostly too high, which misses, and is no better than guessing one value for all (rev-vdW-DF2 was 50% off, and misses). The worst was four times too high, in a perfect layer that left its fragments no free site, and 3 more layers gave no value. The 10 chances that a precursor reacts at a collision were 4.2 decades off, too high in 8, which misses, and is no better than guessing one value for all (rev-vdW-DF2 was 4.0 decades off, too high in 8, and misses). About half of those references are our estimates from the dose that saturates a face, whereas the calculation is for its best site. The 12 chances that H₂ or CH₄ reacts at a collision with a metal were 1.6 decades off, too high in 12, which passes (rev-vdW-DF2 was 1.0 decades off, too high in 10, and passes). The 43 full layers' densities were 27% off, which misses. On metals the outcome was right for 42 of 43 molecules that react on heating, and 18 of 27 that leave whole, which misses. Another 5 of its slowest cases hadn't ended. No rate was checked for a precursor of Mo, Ru or Hf, on a native oxide, or for any precursor on a layer.", "The layer is one packing in a small periodic cell, on an ideal slab, and a missing molecule repeats in every cell. A real layer has a range of gaps, and boundaries and dirt, and can spread aside to make room. A co-reactant can also change it, as by hydrolysing a silane's remaining ligands. So these numbers don't say whether a real film grows. No barrier in a layer has been checked against a measurement.", "Forty cases on layers were searched again, from another seed and with twice the effort. In r²SCAN+rVV10, 76 bound states moved by 0.06 eV on average (5% of the binding), and three were lower by 0.2 to 0.9 eV. 126 reactions' tops moved by 0.15 eV (13% of their mean distance from the gas's level): 12 were lower by 0.2 to 1.3 eV, and 14 higher by 0.2 to 1.0. So the fastest rate at 250 °C moved over a hundredfold on 17 of 75 faces. Both searches share their potentials and their rules for sites, and can miss the same path.", "Outside the rates, energies are electronic ones, extrapolated to no smearing, with no zero-point, thermal or entropy terms and no spin–orbit coupling. They hold for this slab and coverage, and the slab's size wasn't varied for this case.", "These are calculated steps on ideal slabs, and no forecast of whether or where a film grows, even where the methods agree. A rule that we built on such steps called 22 of 50 published cases of selective deposition rightly (44%), where always saying “no selectivity” gets 25."], "on_the_full_layer": {"the_layer_alone": {"room_above_the_roomiest_site_Å": 3.7, "work_function_eV": 2.92, "dipole_e_Å": 1.43}, "binding": {"doubts": ["Some of these results are doubtful; see the notes after them."], "value": {"quantity": "adsorption energy of the whole precursor, which is negative where it binds", "eV": {"r²SCAN+rVV10": -2.22, "optB88-vdW": -1.76, "rev-vdW-DF2": -1.61}, "agreement": "The slab's 3 methods with dispersion agree on the sign, and span 0.61 eV, or 27% of r²SCAN+rVV10's value."}, "held_by": "bonding of its Ru to the face's Ta, bonding of its C to the face's Ta and bonding of its H to the face's Ta", "shortest_distances_Å": {"its C to the face's Ta": 2.09, "its Ru to the face's Ta": 2.46}, "height_of_its_Ru_above_the_undisturbed_layer's_highest_heavy_atom_Å": -2.6, "bader_charge_of_the_bound_molecule_e": -3.85, "notes_on_the_results": {"doubts": ["It counts as whole here, but has taken so much charge from the surface that it has all but reacted.", "The search moved inhibitors by up to 1.9 Å across the face, and the energies include that. No barrier to those moves was calculated, so the layer may block more than this shows."]}}, "reactions": [{"sort": "scission of its Ru–EtCp bond", "equation": "Ru(EtCp)₂ → Ru(EtCp)* + EtCp*", "outcome": "Its products didn't keep their bonds as DFT relaxed them."}], "not_searched": ["No further reaction was searched, since in the learned potential the precursor reacts freely with the face itself."], "rates": {"celsius": [150, 250, 350], "gas_pressure_Pa": 10, "log10_collisions_with_a_site_per_second": [4.2, 4.1, 4.1], "the_whole_molecule": {"vibrations": "estimated", "entropy_of_adsorption_J_per_mol_K_at_250_C_and_1_bar": -242, "desorption": {"log10_prefactor_per_second_at_250_C": 20.6, "arrhenius_activation_energy_eV_at_250_C": {"r²SCAN+rVV10": 2.13, "rev-vdW-DF2": 1.52, "optB88-vdW": 1.67}, "log10_rate_constant_per_second": {"r²SCAN+rVV10": [-4.8, 0.1, 3.3], "rev-vdW-DF2": [2.4, 5.9, 8.3], "optB88-vdW": [0.7, 4.5, 7.1], "spread": [7.2, 5.8, 5.0]}}, "log10_share_of_sites_taken_if_it_did_not_react": {"r²SCAN+rVV10": [0.0, 0.0, -0.1], "rev-vdW-DF2": [0.0, -1.8, -4.2], "optB88-vdW": [0.0, -0.5, -3.0], "spread": [0.0, 1.8, 4.1]}}}, "notes_on_the_results": {"doubts": ["No reaction with lasting products was found, which doesn't show that there is none."]}}, "on_the_layer_with_one_molecule_missing": {"the_layer_alone": {"room_above_the_roomiest_site_Å": 5.5, "work_function_eV": 3.66, "dipole_e_Å": 0.93}, "binding": {"origin": "It was proposed on the full layer, and DFT began from that layer's structures less the missing molecule, since the search here had found nothing as low.", "doubts": ["Some of these results are doubtful; see the notes after them."], "value": {"quantity": "adsorption energy of the whole precursor, which is negative where it binds", "eV": {"r²SCAN+rVV10": -3.43, "optB88-vdW": -2.71, "rev-vdW-DF2": -2.73}, "agreement": "The slab's 3 methods with dispersion agree on the sign, and span 0.72 eV, or 21% of r²SCAN+rVV10's value."}, "held_by": "bonding of its Ru to the face's Ta, bonding of its C to the face's Ta and bonding of its H to the face's Ta", "shortest_distances_Å": {"its C to the face's Ta": 2.08, "its Ru to the face's Ta": 2.47}, "height_of_its_Ru_above_the_undisturbed_layer's_highest_heavy_atom_Å": -2.3, "bader_charge_of_the_bound_molecule_e": -3.71, "notes_on_the_results": {"doubts": ["It counts as whole here, but has taken so much charge from the surface that it has all but reacted."]}}, "reactions": [{"sort": "scission of its Ru–EtCp bond", "equation": "Ru(EtCp)₂ → Ru(EtCp)* + EtCp*", "outcome": "DFT converged a saddle. On the way in between the inhibitors, the potential found no hump that lay above both its own top of the reaction and a level 1.1 eV under the gas.", "doubts": ["Some of these results are doubtful; see the notes after them."], "values": [{"quantity": "energy of the saddle, from the layer and the gas apart", "eV": {"r²SCAN+rVV10": -3.38, "optB88-vdW": -2.98, "rev-vdW-DF2": -2.83}, "agreement": "The slab's 3 methods with dispersion agree on the sign, and span 0.55 eV, or 16% of r²SCAN+rVV10's value."}, {"quantity": "barrier, from the bound precursor to the saddle", "eV": {"r²SCAN+rVV10": 0.04, "optB88-vdW": -0.26, "rev-vdW-DF2": -0.1}, "agreement": "The slab's 3 methods with dispersion disagree on the sign, and span 0.30 eV, about a value near zero."}, {"quantity": "that top less the same reaction's on the clean face, each from its own reactants apart, in its own cell and at its own best site, which needn't be the same one", "eV": {"r²SCAN+rVV10": 0.52, "optB88-vdW": 0.22, "rev-vdW-DF2": 0.35}, "agreement": "The slab's 3 methods with dispersion agree on the sign, and span 0.30 eV, or 58% of r²SCAN+rVV10's value."}, {"quantity": "reaction energy with all the products on the surface, from the layer and the gas apart", "eV": {"r²SCAN+rVV10": -4.38, "optB88-vdW": -3.74, "rev-vdW-DF2": -3.66}, "agreement": "The slab's 3 methods with dispersion agree on the sign, and span 0.72 eV, or 16% of r²SCAN+rVV10's value."}], "states": [{"state": "the reaction's top", "energy_eV": -3.38, "lengths_Å": {"Ru86–C87": 2.35, "Ru86–C88": 3.02, "Ru86–C91": 3.78, "Ru86–C92": 3.72, "Ru86–C93": 2.85, "Ru86–Ta51": 2.84, "C92–Ta49": 3.63}, "height_of_its_Ru_above_the_undisturbed_layer's_highest_heavy_atom_Å": -2.5, "bonded_neighbours_Å": {"Ta49": "10 Ta at 2.74 to 3.37", "Ta51": "C103 2.28, C109 2.60, Ru86 2.84, 10 Ta at 2.86 to 3.45", "Ru86": "C108 2.18, C87 2.35, C109 2.36, Ta52 2.46, Ta63 2.51, Ta64 2.74, Ta51 2.84", "C87": "H94 1.08, C88 1.42, C93 1.43, Ru86 2.35", "C88": "C87 1.42, C91 1.44, C89 1.49", "C91": "H100 1.12, C88 1.44, C92 1.47, Ta64 2.35, Ta60 2.50", "C92": "H101 1.12, C93 1.44, C91 1.47, Ta64 2.29, Ta61 2.49", "C93": "H102 1.08, C87 1.43, C92 1.44, Ta64 2.67"}, "bader_charges_e": {"Ta49": -0.17, "Ta51": 0.51, "Ru86": -0.56, "C87": -0.14, "C88": -0.08, "C91": -0.35, "C92": -0.36, "C93": -0.13}, "work_function_eV": 3.07, "dipole_e_Å": 1.31}, {"state": "the products on the surface", "energy_eV": -4.38, "lengths_Å": {"Ru86–C87": 3.38, "Ru86–C88": 4.11, "Ru86–C91": 5.52, "Ru86–C92": 5.67, "Ru86–C93": 4.44, "Ru86–Ta51": 2.5, "C92–Ta49": 2.47}, "height_of_its_Ru_above_the_undisturbed_layer's_highest_heavy_atom_Å": -2.4, "bonded_neighbours_Å": {"Ta49": "C93 2.26, C92 2.47, 10 Ta at 2.81 to 3.32", "Ta51": "Ru86 2.50, 10 Ta at 2.76 to 3.34", "Ru86": "C109 2.34, C103 2.37, C108 2.41, C107 2.51, C104 2.53, Ta56 2.48, Ta51 2.50, Ta55 2.61, Ta52 3.08", "C87": "H94 1.08, C93 1.47, C88 1.49, Ta52 2.18", "C88": "C87 1.49, C91 1.50, C89 1.51, Ta64 2.47, Ta52 2.62, Ta63 2.79", "C91": "H100 1.09, C88 1.50, C92 1.52, Ta64 2.12", "C92": "H101 1.10, C91 1.52, C93 1.55, Ta64 2.38, Ta49 2.47, Ta61 2.48", "C93": "H102 1.09, C87 1.47, C92 1.55, Ta49 2.26, Ta52 2.43"}, "bader_charges_e": {"Ta49": 0.36, "Ta51": 0.2, "Ru86": -0.66, "C87": -0.26, "C88": -0.34, "C91": -0.32, "C92": -0.52, "C93": -0.44}, "work_function_eV": 3.21, "dipole_e_Å": 1.22}], "positions_Å": {"the reaction's top": "Ta49 3.86 5.43 12.86; Ta51 5.70 -0.09 13.05; Ta52 4.82 2.77 12.84; Ta55 8.55 -0.05 12.97; Ta60 -1.02 2.67 12.90; Ta61 0.94 5.44 12.91; Ta63 2.83 -0.09 12.86; Ta64 1.90 2.70 13.20; Ru86 3.84 1.39 14.62; C87 2.32 2.33 16.14; C88 1.06 1.81 15.72; C89 0.51 0.51 16.18; C90 -0.53 0.67 17.28; C91 0.37 2.83 14.98; C92 1.23 4.02 14.94; C93 2.45 3.66 15.62; H94 2.90 1.91 16.95; H95 1.33 -0.13 16.51; H96 0.02 -0.05 15.35; H97 -1.41 1.20 16.92; H98 -0.86 -0.31 17.64; H99 -0.12 1.22 18.13; H100 -0.74 2.95 15.04; H101 0.79 5.05 15.03; H102 3.26 4.35 15.83; C103 6.97 0.22 14.92; C104 6.42 -0.68 15.95; C105 6.84 -2.08 16.21; C106 8.29 -2.21 16.67; C107 5.47 -0.01 16.69; C108 5.31 1.34 16.24; C109 6.16 1.48 15.07; H110 8.08 0.42 15.02; H111 6.71 -2.71 15.31; H112 6.17 -2.52 16.95; H113 8.98 -1.78 15.93; H114 8.45 -1.71 17.62; H115 8.56 -3.27 16.78; H116 4.92 -0.46 17.51; H117 5.07 2.17 16.90; H118 6.63 2.47 14.92"}, "notes_on_the_results": {"doubts": ["Its saddle wasn't followed down to the reactants and the products."]}}], "not_searched": ["No further reaction was searched, since in the learned potential the precursor reacts freely with the face itself."], "note_on_the_rates": "The bound precursor hardly leaves at these temperatures, so its metal is taken up however slowly it then reacts.", "rates": {"celsius": [150, 250, 350], "gas_pressure_Pa": 10, "log10_collisions_with_a_site_per_second": [4.2, 4.1, 4.1], "the_whole_molecule": {"vibrations": "estimated", "entropy_of_adsorption_J_per_mol_K_at_250_C_and_1_bar": -223, "desorption": {"log10_prefactor_per_second_at_250_C": 19.5, "arrhenius_activation_energy_eV_at_250_C": {"r²SCAN+rVV10": 3.39, "rev-vdW-DF2": 2.69, "optB88-vdW": 2.68}, "log10_rate_constant_per_second": {"r²SCAN+rVV10": [-20.9, -13.1, -7.9], "rev-vdW-DF2": [-12.6, -6.4, -2.3], "optB88-vdW": [-12.4, -6.3, -2.2], "spread": [8.5, 6.8, 5.7]}}, "log10_share_of_sites_taken_if_it_did_not_react": {"r²SCAN+rVV10": [0.0, 0.0, 0.0], "rev-vdW-DF2": [0.0, 0.0, 0.0], "optB88-vdW": [0.0, 0.0, 0.0], "spread": [0.0, 0.0, 0.0]}}, "reactions": [{"equation": "Ru(EtCp)₂ → Ru(EtCp)* + EtCp*", "vibrations": "estimated", "over_its_transition_state_from_the_bound_molecule": {"log10_rate_constant_per_second": {"r²SCAN+rVV10": ["at once", "at once", "at once"], "rev-vdW-DF2": ["at once", "at once", "at once"], "optB88-vdW": ["at once", "at once", "at once"]}}, "log10_reverse_rate_constant_per_second": {"r²SCAN+rVV10": [1.5, 3.9, 5.5], "rev-vdW-DF2": [3.6, 5.5, 6.9], "optB88-vdW": [4.3, 6.1, 7.4], "spread": [2.8, 2.2, 1.9]}, "log10_chance_that_a_colliding_molecule_reacts_before_it_leaves": {"r²SCAN+rVV10": [0.0, 0.0, 0.0], "rev-vdW-DF2": [0.0, 0.0, 0.0], "optB88-vdW": [0.0, 0.0, 0.0], "spread": [0.0, 0.0, 0.0]}, "log10_rate_per_site_per_second": {"r²SCAN+rVV10": [4.2, 4.1, 4.1], "rev-vdW-DF2": [4.2, 4.1, 4.1], "optB88-vdW": [4.2, 4.1, 4.1], "spread": [0.0, 0.0, 0.0]}}]}}, "run_times": ["annealing of the layer with the learned potential PET-MAD and D3(BJ), 2 runs (85 to 106 atoms): 264 to 325 s each on 16 vCPUs (AMD EPYC).", "search for the precursor's poses on the layer with the learned potential PET-MAD and D3(BJ), 2 runs (118 to 139 atoms): 580 to 613 s each on 16 vCPUs (AMD EPYC).", "search for the precursor's reaction in the layer with the learned potential PET-MAD and D3(BJ), 2 runs (118 to 139 atoms): 2,053 to 2,696 s each on 16 vCPUs (AMD EPYC, Intel Xeon).", "r²SCAN+rVV10 relaxation of a molecule in the DFT code, with the learned potential PET-MAD choosing the steps (33 atoms): 253 s on 16 vCPUs (AMD EPYC).", "r²SCAN+rVV10 single point of a molecule in the DFT code, with a search for lower electronic states (33 atoms): 33 s on 16 vCPUs (AMD EPYC).", "r²SCAN+rVV10 relaxation, with the learned potential PET-MAD choosing the steps, 12 runs (85 to 139 atoms): 121 to 1,968 s each on 16 vCPUs (AMD EPYC, Intel Xeon).", "anneals by molecular dynamics, and relaxations with a learned potential, and not DFT, 4 runs (118 to 139 atoms): 107 to 140 s each on one shared H100.", "a run of the DFT code that needed more memory, 4 runs (106 to 139 atoms): 351 to 1,221 s each on 16 vCPUs (AMD EPYC, Intel Xeon).", "r²SCAN+rVV10 single point, with a search for lower electronic states, 2 runs (106 to 139 atoms): 996 to 1,418 s each on 32 vCPUs (AMD EPYC, Intel Xeon).", "rev-vdW-DF2 single point, with a search for lower electronic states, 6 runs (85 to 118 atoms): 960 to 1,756 s each on 16 vCPUs (AMD EPYC, Intel Xeon).", "optB88-vdW single point, with a search for lower electronic states, 6 runs (85 to 118 atoms): 796 to 2,562 s each on 16 vCPUs (AMD EPYC, Intel Xeon).", "rev-vdW-DF2 single point of a molecule in the DFT code, with a search for lower electronic states (33 atoms): 31 s on 16 vCPUs (Intel Xeon).", "optB88-vdW single point of a molecule in the DFT code, with a search for lower electronic states (33 atoms): 23 s on 16 vCPUs (AMD EPYC).", "rev-vdW-DF2 single point, with a search for lower electronic states (139 atoms): 473 s on 32 vCPUs (AMD EPYC).", "optB88-vdW single point, with a search for lower electronic states (139 atoms): 654 s on 32 vCPUs (Intel Xeon).", "r²SCAN+rVV10 single point, with a search for lower electronic states, 5 runs (85 to 118 atoms): 1,665 to 2,344 s each on 16 vCPUs (AMD EPYC).", "r²SCAN+rVV10 search for a saddle in the DFT code, with the learned potential PET-MAD choosing the steps, 2 runs (118 atoms): 3,716 to 4,007 s each on 16 vCPUs (AMD EPYC)."]}